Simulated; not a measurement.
{"conductor": "RuAl (CsCl type)", "boundary": "Σ9 (221)[1-10] symmetric tilt boundary", "disorientation_deg": 38.9, "guest": "W in place of Ru", "series": ["The resistance that guests add to the Σ9 (221)[1-10] symmetric tilt boundary of RuAl (CsCl type)", "The resistance that W adds to conductors' grain boundaries"], "method": "Landauer transmission at zero bias between two semi-infinite perfect crystals, from plane-wave PAW DFT in our DFT code, in r²SCAN, PBEsol and LAK (the meta-GGA of Lebeda, Aschebrock and Kümmel), all on one structure. The junction's potential comes from a slab of 97 atoms, with about 15 Å or more of each crystal, k-points that span 38 Å or more, a Gaussian smearing of 0.1 eV and no search for lower electronic states. Each crystal's potential comes from a bulk run of its own. The plane waves fade out smoothly around 450 eV in r²SCAN, 360 eV in PBEsol and 570 eV in LAK. The conductance per area, G, is averaged over the electrons' energies at 300 K, with the atoms at rest, and is summed over 747 inequivalent k-points in r²SCAN, which the program refined. With G₁ and G₂ the perfect crystals' ballistic conductances, the specific resistance is 1/G − (1/G₁ + 1/G₂)/2, a formula that takes the arriving electrons' directions to be randomised. 1 fΩ m² is 10⁻¹⁵ Ω m². Those sizes and methods are of the cell with 3.75 guests per nm². The clean boundary has the same cutoffs, in its own repeat.", "structure_found_by": "The clean boundary is flat, ordered and at 0 K. 1,009 trials on interatomic potentials, ranked by the learned potential PET-MAD, proposed its forms, at the crystal's own composition. r²SCAN relaxed the best in a periodic bicrystal, whose boundaries are about 12 Å apart, and this is the lowest that ended soundly, or the simplest that ties with it. It was then set between two perfect crystals at r²SCAN's lattice, which were held at the offset of that bicrystal's grains, and r²SCAN relaxed the 19 Å between them again, in a slab with about 7 Å or more of each. At 1.25 guests per nm², a learned potential proposed the guest's sites, r²SCAN relaxed 4 of them, and the lowest sound one was taken. Each denser cell starts from that site in a smaller repeat, with no new search, so it needn't be the lowest form at its coverage, and whether it would form wasn't calculated. Every cell was relaxed as a bicrystal with guests at one of its two boundaries, whose grains could part and slide, and then between perfect crystals as the clean one was. The guests are an ordered array, and not a random one. The dilute guest had no moment over 0.1 μB, so no cell has spin.", "tests": "On 15 ordered grain boundaries in 11 conductors, 25 Å of each crystal in the slab changed the resistance by at most 0.5%. Relaxing a region about 10 Å thicker around each of those boundaries changed its resistance by at most 2%. As a second code, SIESTA with TBtrans repeated 200 of our smaller ordered boundaries in PBEsol, on the same structures and by the same formula. Of those, 95 had a guest, and 183 were drawn at random. It gave no result on 2 more. Our DFT code's whole resistance differed from SIESTA's by a median 1.3%, and by at most 20%. In seven null tests, in which the guest was the host's own atom in a shaken supercell, the resistance came within 1.5% of the clean boundary's, and our margin for a real change is twice that. Without the refined run, what the guests add in the main method moved by a median 0.2% of the clean boundary's resistance, and by at most 3%, in 51 cells of 19 cases. A null test at copper's coherent twin was then 3.6% off, so without that run the margin is 7% at a boundary that reflects under a tenth.", "lab_check": "We found no usable measurement of what a known amount of an impurity adds to a boundary's resistance. On elemental metals' clean boundaries this method missed its lab check, as in earlier studies, since real polycrystals resisted up to several times as much.", "the_dilute_site": {"about": "In r²SCAN, PBEsol and RPBE, on r²SCAN's structures, scaled to each method's lattice, at a fixed length and at 0 K. A negative energy favours the boundary over the guest's lowest such site in the bulk. In 20 tests, twice the area moved such an energy by about 0.04 eV on average (3 to 6% of the mean size), and by 0.2 eV at most. The lab check above isn't of these energies.", "sort": "in place of Ru", "distance_from_the_boundary's_plane_A": 2.64, "segregation_energy_eV": {"r²SCAN": -1.06, "PBEsol": -1.04, "RPBE": -0.98}}, "by_coverage": [{"guests_per_nm2": 1.25, "guests'_spacing_along_their_rows_and_between_those_A": [8.9, 8.9], "doubts": ["Some of these results are doubtful; see the notes after them."], "results": {"r²SCAN": {"specific_resistance_fOhm_m2": 1.16, "conductance_per_fOhm_m2": 0.5294, "perfect_crystal's_ballistic_conductance_per_fOhm_m2": 1.38, "percent_of_channels_reflected": 61.6, "program's_estimate_of_the_k_sum's_error_in_the_conductance_percent": 0.8}, "PBEsol": {"specific_resistance_fOhm_m2": 1.12, "conductance_per_fOhm_m2": 0.5411, "perfect_crystal's_ballistic_conductance_per_fOhm_m2": 1.38, "percent_of_channels_reflected": 60.7, "program's_estimate_of_the_k_sum's_error_in_the_conductance_percent": 0.8}, "LAK": {"specific_resistance_fOhm_m2": 1.22, "conductance_per_fOhm_m2": 0.5133, "perfect_crystal's_ballistic_conductance_per_fOhm_m2": 1.38, "percent_of_channels_reflected": 62.7, "program's_estimate_of_the_k_sum's_error_in_the_conductance_percent": 0.8}}, "clean_boundary's_specific_resistance_fOhm_m2": {"r²SCAN": 0.85, "PBEsol": 0.819, "LAK": 0.901}, "added_resistance_fOhm_m2": {"r²SCAN": 0.313, "PBEsol": 0.303, "LAK": 0.32}, "added_as_percent_of_the_clean": {"r²SCAN": 37, "PBEsol": 37, "LAK": 36}, "agreement": "All 3 methods with a value have it raise the resistance, by 36% to 37%.", "in_r²SCAN": {"guest's_neighbours_within_1.25_times_its_shortest_bonds_A": {"Ru": [2.49, 2.49, 2.5], "Al": [2.64, 2.68, 2.68, 2.9, 2.9, 2.91, 3.07, 3.08]}, "widening_over_the_clean_boundary_A": 0.03, "grains'_slide_from_the_start_A": 0.04, "largest_change_in_a_distance_under_3.5_A_from_the_start_A": 0.04, "guest's_Bader_charge_e": 0.03}, "notes_on_the_results": {"doubts": ["In r²SCAN and PBEsol and LAK this cell or the clean one lacks the second, refined self-consistent run, so their difference is less sure."]}}, {"guests_per_nm2": 3.75, "guests'_spacing_along_their_rows_and_between_those_A": [4.2, 6.3], "doubts": ["Some of these results are doubtful; see the notes after them."], "results": {"r²SCAN": {"specific_resistance_fOhm_m2": 1.71, "conductance_per_fOhm_m2": 0.4114, "perfect_crystal's_ballistic_conductance_per_fOhm_m2": 1.38, "percent_of_channels_reflected": 70.2, "program's_estimate_of_the_k_sum's_error_in_the_conductance_percent": 0.9}, "PBEsol": {"specific_resistance_fOhm_m2": 1.67, "conductance_per_fOhm_m2": 0.4168, "perfect_crystal's_ballistic_conductance_per_fOhm_m2": 1.38, "percent_of_channels_reflected": 69.8, "program's_estimate_of_the_k_sum's_error_in_the_conductance_percent": 0.8}, "LAK": {"specific_resistance_fOhm_m2": 1.74, "conductance_per_fOhm_m2": 0.4048, "perfect_crystal's_ballistic_conductance_per_fOhm_m2": 1.38, "percent_of_channels_reflected": 70.6, "program's_estimate_of_the_k_sum's_error_in_the_conductance_percent": 0.8}}, "clean_boundary's_specific_resistance_fOhm_m2": {"r²SCAN": 0.85, "PBEsol": 0.819, "LAK": 0.901}, "added_resistance_fOhm_m2": {"r²SCAN": 0.856, "PBEsol": 0.855, "LAK": 0.844}, "added_as_percent_of_the_clean": {"r²SCAN": 101, "PBEsol": 104, "LAK": 94}, "agreement": "All 3 methods with a value have it raise the resistance, by 94% to 104%.", "in_r²SCAN": {"guest's_neighbours_within_1.25_times_its_shortest_bonds_A": {"Ru": [2.56, 2.56, 2.68, 3.19], "Al": [2.61, 2.61, 2.62, 2.85, 2.85, 2.96, 3.06, 3.07]}, "widening_over_the_clean_boundary_A": 0.09, "grains'_slide_from_the_start_A": 0.24, "largest_change_in_a_distance_under_3.5_A_from_the_start_A": 0.21, "guest's_Bader_charge_e": -0.32}, "notes_on_the_results": {"doubts": ["In r²SCAN and PBEsol and LAK this cell or the clean one lacks the second, refined self-consistent run, so their difference is less sure."]}}], "the_boundary": {"about": "In r²SCAN, for the clean boundary in the periodic bicrystal. A bond joins unlike atoms within 3.23 Å. An atom is disturbed if its neighbours lie, as a root mean square, over a tenth of the shortest bond from their places in either grain.", "lattice_constants_A": [2.983, 2.983, 2.983], "energy_J_m2": 1.582, "excess_volume_A3_per_A2": 0.28, "repeat's_area_A2": 26.7, "the_boundary's_plane_is": "a mirror", "disturbed_atoms_per_nm2": 41.2, "net_bonds_missing_per_nm2": 7.5, "shortest_distances_A": {"bicrystal": {"Al–Al": 2.75, "Al–Ru": 2.34, "Ru–Ru": 2.53}, "bulk": {"Al–Al": 2.98, "Al–Ru": 2.58, "Ru–Ru": 2.98}}}, "structure_at_3.75_guests_per_nm2": {"guest's_place_among_the_atoms_between_counted_from_0": 13, "repeat_in_the_plane_A": [[4.2186, 0.0, 0.0], [2.1093, 6.328, 0.0]], "lower_crystal": {"fills_the_heights_below_A": 2.874, "vectors_A": [[4.2186, 0.0, 0.0], [-2.1093, 6.328, 0.0], [0.0, -2.8124, 0.9943]], "atoms_A": [["Ru", 2.109, -0.02, 6.105], ["Al", 2.109, -0.723, 8.591]]}, "atoms_between_A": [["Ru", 4.219, 2.093, 3.116], ["Al", 2.109, 0.694, 3.613], ["Ru", 2.109, 5.609, 4.116], ["Al", 4.219, 4.189, 4.622], ["Ru", 2.109, 2.812, 5.11], ["Al", 4.219, 1.403, 5.612], ["Ru", 4.219, 6.3, 6.066], ["Al", 2.109, 4.883, 6.647], ["Ru", 4.219, 3.519, 7.167], ["Al", 2.109, 2.092, 7.521], ["Ru", 4.219, 0.641, 8.09], ["Al", 4.219, 5.702, 8.485], ["Al", 4.218, 2.639, 9.504], ["W", 2.109, 4.17, 9.627], ["Ru", 2.109, 1.522, 10.006], ["Al", 4.218, 0.238, 10.683], ["Ru", 4.218, 4.861, 10.894], ["Ru", 4.218, 2.324, 12.219], ["Al", 2.109, 0.806, 12.26], ["Al", 2.109, 3.735, 12.669], ["Ru", 4.218, 5.04, 13.527], ["Al", 4.218, 0.271, 13.946], ["Ru", 2.109, 1.663, 14.439], ["Al", 4.219, 2.967, 14.921], ["Ru", 2.109, 4.454, 15.316], ["Al", 4.219, 5.891, 15.967], ["Ru", 4.219, 0.942, 16.429], ["Al", 2.109, 2.364, 16.913], ["Ru", 4.219, 3.756, 17.389], ["Al", 2.109, 5.145, 17.865], ["Ru", 2.109, 0.239, 18.416], ["Al", 4.219, 1.653, 18.893], ["Ru", 2.109, 3.053, 19.39], ["Al", 4.219, 4.449, 19.877], ["Ru", 2.109, 5.858, 20.377], ["Al", 2.109, 0.939, 20.887], ["Ru", 4.219, 2.344, 21.379]], "upper_crystal": {"fills_the_heights_above_A": 21.625, "vectors_A": [[-4.2186, 0.0, 0.0], [2.1093, -6.328, 0.0], [0.0, 2.8124, 0.9943]], "atoms_A": [["Ru", 2.109, 0.231, 18.393], ["Al", 2.109, 0.934, 20.879]]}}, "run_times": ["r²SCAN relaxation between two leads, in our DFT code (65 atoms): 10 s on one H200.", "r²SCAN relaxation of a bicrystal and its third vector, in our DFT code, 2 runs (144 atoms): 50 to 94 s each on 32 vCPUs (AMD EPYC, AMD EPYC 9755).", "r²SCAN relaxation between two leads, in our DFT code (195 atoms): 258 s on 32 vCPUs (AMD EPYC).", "r²SCAN transmission in our DFT code, 2 runs (97 to 291 atoms): 82 to 322 s each on one H100.", "PBEsol transmission in our DFT code, 2 runs (97 to 291 atoms): 63 to 280 s each on one H100.", "LAK transmission in our DFT code, 2 runs (97 to 291 atoms): 95 to 402 s each on one H100.", "r²SCAN transmission in our DFT code (97 atoms): 387 s on 32 vCPUs (Intel Xeon).", "PBEsol transmission in our DFT code (97 atoms): 504 s on 32 vCPUs (AMD EPYC 9755).", "LAK transmission in our DFT code (97 atoms): 640 s on 32 vCPUs (AMD EPYC 9755).", "r²SCAN relaxation of a bicrystal and its third vector, in our DFT code, 2 runs (48 atoms): 22 to 135 s each on 16 vCPUs (Intel Xeon, Intel Xeon 6975P-C).", "r²SCAN relaxation between two leads, in our DFT code (65 atoms): 16 s on one H100."]}